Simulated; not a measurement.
{"formula": "PbSO3", "space_group": "Pnma", "property": "refractive index and optical absorption", "method": {"name": "r²SCAN by independent particles, moved to HSE06's gap, without excitons, local fields, phonons or spin–orbit coupling", "program": "dft", "known_error": "In our tests on 54 crystals with direct gaps over 1.2 eV, it missed the refractive index measured below the gap by 3% on average, while Abbe numbers were about a quarter too high, and absorption near the edge was often only half the measured."}, "notes": ["If p, d or f levels of Pb form a band edge, spin–orbit coupling mixes them, which can shrink the spread between polarisations.", "The onsets share the error of HSE06's gap. In our tests on 56 compounds of Tl, Pb or Bi, HSE06 without spin–orbit coupling missed the measured gap by 0.5 eV on average, and was usually too wide.", "Coordinates of k are in the reciprocal axes of the conventional cell.", "The remaining notes are on the crystal's structure and ground state.", "The gap in r²SCAN is typically 20 to 30% too narrow, by our tests.", "With spin–orbit coupling a gap in r²SCAN is usually too narrow, so it needn't be nearer the real one than the gap without."], "caution": "Some of these results are doubtful; see the notes after them.", "structure": {"cell": {"a": 7.925, "b": 5.499, "c": 6.81}, "sites": [["Pb", "4c", 0.1863, 0.25, 0.1377], ["S", "4c", 0.0342, 0.25, 0.6484], ["O", "4c", 0.1889, 0.25, 0.5155], ["O", "8d", 0.0611, 0.0296, 0.7845]], "relaxed_in": "r²SCAN", "starting_structure": "a calculated one from the Materials Project"}, "values": {"refractive_index_at_long_wavelengths": 2.03, "electronic_permittivity": 4.12, "refractive_index_at_589_nm": 2.08, "refractive_index_at_589_nm_by_polarisation": {"along a": 2.08, "along b": 2.07, "along c": 2.09}, "birefringence_at_long_wavelengths": 0.016, "birefringence_at_589_nm": 0.023, "abbe_number": 29, "onset_of_direct_absorption_at_1_per_μm_eV": 4.97, "onset_above_band_gap_eV": 0.0, "onset_of_direct_absorption_at_10_per_μm_eV": 5.12, "direct_absorption_at_589_nm_per_μm": 0, "efficiency_of_an_ideal_solar_cell_0.5_μm_thick_by_direct_absorption_percent": 0.0}, "measured": ["Measured on PbSO3 (P21/m): refractive index 2.052 (at 589 nm, immersion liquids)."], "ground_state": {"method": "r²SCAN", "program": "dft", "energy_above_hull_meV_per_atom": 98, "magnetic_order": "none"}, "notes_on_the_results": {"notes": ["Every transition is moved up by 0.75 eV, which makes the least direct gap 4.97 eV, as in HSE06. That is also its band gap.", "The transition across r²SCAN's least direct gap, at a point near k = (0, 0, 0.47), is allowed: its Kane energy 2|p|²/m is 2.16 eV, as a mean over polarisations (3.9 along a, 0.00 along b and 2.6 along c). Several states lie at each end, and the Kane energy is summed over those at one end.", "Some polarisation reaches 1 per μm at 4.97 eV, and at 5.22 eV all of them do, a spread of 0.25 eV. By axis, it is first reached at 4.97 eV along a, 5.22 eV along b and 4.97 eV along c.", "Up to 12 eV, the mean ε₂, smoothed by 0.1 eV, has peaks of 2.9 at 5.6 eV, 6.8 at 6.9 eV, 6.5 at 7.7 eV and 6.8 at 8.6 eV.", "Spin–orbit coupling, which is left out, narrows the least direct gap by 0.60 eV, and may move the onsets by as much."]}, "run_times": {"this_property": ["HSE06 single point with band energies (20 atoms, 24 k-points, bands at 8 k-points): 24 s on 16 vCPUs (AMD EPYC).", "r²SCAN single point with independent-particle optics (20 atoms, 60 k-points, 139 bands, k·p interpolation between the k-points): 59 s on 4 vCPUs (AMD EPYC).", "r²SCAN single point with independent-particle optics (20 atoms, 60 k-points, 1 k-point for the optics, 36 empty bands): 18 s on 4 vCPUs (AMD EPYC).", "Together these used 12 vCPU-minutes."]}}